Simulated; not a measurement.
{"formula": "Cd2ZnSe2S", "space_group": "Cmc2_1", "property": "point defect", "of": {"defect": "F on Se's site"}, "method": {"name": "HSE06 supercell at one k-point, with the atoms held where r²SCAN+rVV10 left them after a search in PBEsol, and corrected for its size", "program": "VASP 6.6.1, with our DFT code for the band gap and the permittivities, and pydefect 0.10.1 for the correction"}, "notes": ["Charges from +1 to −1 were calculated, in a supercell of 48 atoms whose images lie 9.8 Å apart. There, at one mean-value k-point, away from Γ, VASP relaxed 13 defect structures with PBEsol, and then, with r²SCAN+rVV10, the best at each charge that the defect held. A relaxation stops, often at its first step in the second functional, once it is predicted to gain under 4 meV more in the first or 8 meV in the second, and that gain is counted. One that runs out of steps may have up to 50 meV left. The size correction (after Kumagai and Oba) uses a static permittivity of 9.2 to 9.8 by axis.", "Only the nearest neighbours are listed, so longer bonds may be left out.", "The remaining notes are on the crystal's structure and ground state.", "The gap in r²SCAN+rVV10 is typically 20 to 30% too narrow, by our tests."], "structure": {"cell": {"a": 12.505, "b": 7.166, "c": 6.708}, "sites": [["Cd", "8b", 0.1588, 0.1754, 0], ["Zn", "4a", 0, 0.3515, 0.4833], ["Se", "8b", 0.1557, 0.1793, 0.6059], ["S", "4a", 0, 0.3563, 0.1348]], "relaxed_in": "r²SCAN+rVV10", "starting_structure": "a calculated one from the Alexandria database"}, "values": {"host_band_gap_eV": 2.03, "stable_charges": [1, -1], "transition_levels": [{"charges": "+1/-1", "above_valence_band_eV": 1.85, "below_conduction_band_eV": 0.17}]}, "ground_state": {"method": "r²SCAN+rVV10", "program": "our DFT code", "energy_above_hull_meV_per_atom": 22, "magnetic_order": "none"}, "notes_on_the_results": {"notes": ["VASP then ran HSE06 on three of the defect's structures and on the perfect cell, with the atoms held. Those are the states that were stable in r²SCAN or might become so, and the hybrid hasn't tested any other charge. The valence-band top is the perfect cell's highest level, moved by r²SCAN's step from its k-point to the true top, and the gap of 2.0 eV is HSE06's by our DFT code.", "As the Fermi level rises through the gap, the defect's charge goes from +1 to −1. (+1/−1) lies 1.85 eV above the valence-band top and 0.17 eV below the conduction-band bottom. It takes more than one electron at once (negative U), and there the charge 0 lies 0.15 eV higher by a hydrogen-like estimate.", "Counting from the valence-band top, the study from r²SCAN+rVV10's energies, in the same gap, has (+1/−1) at 1.62 eV.", "At a charge of +1, it has 1 Zn at 2.08 Å and 2 Cd at 2.41 to 2.47 Å, where Se had 1 Zn at 2.45 Å and 3 Cd at 2.64 Å (of which 1 Cd is now 3.70 Å away), and lies 0.5 Å off the site. At a charge of −1, it has 1 Zn at 1.96 Å and 2 Cd at 2.45 to 2.48 Å, where Se had 1 Zn at 2.45 Å and 3 Cd at 2.64 Å (of which 1 Cd is now 3.19 Å away), and lies 1.2 Å off the site, and 3 Cd atoms have moved 0.6 to 0.8 Å towards the defect's site."], "on_the_method": {"known_error": "Twenty donors' levels were 0.13 eV from measured ones on average, but the eight deeper than 0.1 eV were 0.3 off and the worst 1.2."}}, "run_times": {"this_property": ["Our DFT code, r²SCAN single point, 2 runs (12 atoms): 9 s (36 k-points) and 20 s (128 k-points) on 4 vCPUs (AMD EPYC).", "Our DFT code, r²SCAN single point with band energies, 3 runs (12 atoms, 36 k-points): from 10 s (bands at 4 k-points) to 27 s (bands at 57 k-points) on 4 vCPUs (AMD EPYC), summing to 47 s.", "Our DFT code, HSE06 single point (12 atoms, 36 k-points): 69 s on 16 vCPUs (AMD EPYC).", "Our DFT code, r²SCAN single point with band energies (12 atoms, 64 k-points, bands at 4 k-points): 20 s on 4 vCPUs (AMD EPYC).", "Our DFT code, r²SCAN DFPT Γ-point phonons, permittivity and Born charges with their ground state (12 atoms, 72 k-points, 6×6×6 k-mesh for the density and further k-points of its own for the field's response): 2.7 min on 16 vCPUs (AMD EPYC).", "pydefect, finite-size charge corrections, 14 runs: 2 to 4 s each on 4 vCPUs, summing to 36 s.", "Its runs, timed or not, include those on the perfect crystal, and the semilocal search for the defect's structures."]}}